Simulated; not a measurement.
{"formula": "Li3Pb2NpS6", "space_group": "C2/m", "property": "electric field gradients and quadrupole couplings", "method": {"name": "r²SCAN", "program": "dft", "known_error": "In our tests on 74 crystals, none a known magnet or with a U, 83 quadrupole couplings lay typically 10% from the measured ones, but small ones can be far off, and in four salts with nearly degenerate d orbitals Fe's Mössbauer splittings were mostly 1.6 to 3 times too large."}, "notes": ["The gradients are for atoms at rest. Vzz is the tensor's principal value of largest size. A coupling is the size of eQVzz/h, for the isotope's tabulated quadrupole moment Q (Stone, IAEA, INDC(NDS)-0833, 2021). A site's number counts its element's sites in the structure's order.", "Spin–orbit coupling is left out, which can move the gradients at and beside Pb and Np. In our tests it moved some heavy elements' by next to nothing, and Bi's in Bi₂Se₃ by over half.", "We haven't compared a gradient at Pb with measurement, so the known error doesn't cover it.", "The gradients are those of the magnetic state, whose order, uneven filling of the orbitals or slight distortion can give a site a gradient or an asymmetry that the structure's symmetry forbids. Where it makes a site's atoms differ, the largest is given. An NQR line leaves out the hyperfine field of that order, which would split it.", "The remaining notes are on the crystal's structure and ground state.", "A partly filled 5f shell has several states in r²SCAN, and a calculation can end in one that is up to 0.1 eV per atom above the lowest, with another gap and another ranking of the magnetic orders.", "The ground state's moments on neptunium are the spins alone, without the orbital moments that spin–orbit coupling brings. The real moments on neptunium, and their order, may be quite different, or they may vanish.", "r²SCAN puts the filled 5f levels of neptunium too high and the empty ones too low, so the real gap may be much wider than r²SCAN's.", "With spin–orbit coupling a gap in r²SCAN is usually too narrow, so it needn't be nearer the real one than the gap without.", "r²SCAN can choose the wrong magnetic order, or give one to a crystal that really has none."], "caution": "Some of these results are doubtful; see the notes after them.", "values": {"sites": {"Li1": {"Vzz_1e21_V_per_m2": 0.068, "asymmetry": 0.44, "Vzz_axis": "at 82° to its shortest bond (to S)", "isotope": "7Li", "quadrupole_coupling_size_MHz": 0.066, "highest_NQR_line_MHz": 0.034}, "Li2": {"Vzz_1e21_V_per_m2": -0.085, "asymmetry": 0.67, "Vzz_axis": "towards a neighbouring S", "isotope": "7Li", "quadrupole_coupling_size_MHz": 0.083, "highest_NQR_line_MHz": 0.044}, "Pb": {"Vzz_1e21_V_per_m2": 2.78, "asymmetry": 0.83}, "Np": {"Vzz_1e21_V_per_m2": null}, "S1": {"Vzz_1e21_V_per_m2": -1.98, "asymmetry": 0.61, "isotope": "33S", "quadrupole_coupling_size_MHz": 3.32, "highest_NQR_line_MHz": 1.76}, "S2": {"Vzz_1e21_V_per_m2": -2.75, "asymmetry": 0.46, "isotope": "33S", "quadrupole_coupling_size_MHz": 4.61, "highest_NQR_line_MHz": 2.39}}}, "structure": {"cell": {"a": 6.984, "b": 12.537, "c": 6.51, "beta": 109.23}, "sites": [["Li", "2a", 0, 0, 0], ["Li", "4g", 0, 0.3699, 0], ["Pb", "4h", 0, 0.1726, 0.5], ["Np", "2d", 0, 0.5, 0.5], ["S", "4i", 0.2626, 0, 0.7414], ["S", "8j", 0.2267, 0.3537, 0.7568]], "relaxed_in": "r²SCAN", "starting_structure": "a calculated one from the Alexandria database"}, "ground_state": {"method": "r²SCAN", "program": "dft", "energy_above_hull_meV_per_atom": 50, "magnetic_order": "antiferromagnetic"}, "notes_on_the_results": {"notes": ["In 10²¹ V/m², Vzz comes out as +5.4 (asymmetry 0.16) at Np. That isn't given as a value, since the f shell may be partly filled, and this calculation can't be relied on for which of its orbitals are filled.", "Where the asymmetry is near 1, Vzz's sign and axis say little."]}, "run_times": {"this_property": ["r²SCAN single point with electric field gradients, 2 runs (24 atoms, 75 k-points, spin-polarised): 48 s to 5.1 min each on 16 vCPUs (Intel Xeon)."]}}